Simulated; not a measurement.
{"formula": "AuInTe2", "space_group": "I-42m", "property": "Pockels effect", "method": {"name": "r²SCAN perturbation theory for χ⁽²⁾, the Raman tensors and the Born charges, and r²SCAN+rVV10 finite displacements for the vibrations at Γ, in a clamped cell at 0 K and at low optical frequency", "program": "The DFT code, with our own scripts for combining those by Veithen, Gonze and Ghosez's formula", "known_error": "In our tests on three crystals whose gaps in r²SCAN are under 1.5 eV, CdSe's r was 0.9 times the measured one, GaAs's 1.4 times, and CuCl's had the wrong sign."}, "notes": ["r is in Voigt's notation, with x, y and z along a, b and c. Symmetry gives the entries that aren't listed, and all change sign in the inverted crystal.", "Each largest value is over all polarisations of the light and directions of the field. The field's sense, which isn't given, is the one that makes r positive, and its parts' signs follow that.", "A field E changes the refractive index n by −n³rE/2.", "A direction in square brackets is a lattice vector's.", "The values leave out spin–orbit coupling.", "The remaining notes are on the crystal's structure and ground state.", "The gap in r²SCAN+rVV10 is typically 20 to 30% too narrow, by our tests."], "structure": {"cell": {"a": 6.231, "c": 13.747}, "sites": [["Au", "4e", 0, 0, 0.1033], ["In", "4d", 0, 0.5, 0.25], ["Te", "8i", 0.2084, 0.2084, 0.3784]], "relaxed_in": "r²SCAN+rVV10", "starting_structure": "a calculated one from the Open Quantum Materials Database"}, "values": {"largest_r_pm_per_V": 4.58, "largest_n3r_pm_per_V": 113, "largest_n3r_over_the_permittivity_along_the_field_pm_per_V": 10.3, "of_the_largest_r": {"light_polarised": "at θ = 49° from z and φ = 45° from x", "field": "at θ = 67° from z and φ = 45° from x", "electrons_part_pm_per_V": 3.98, "ions_part_pm_per_V": 0.6, "clamped_permittivity_along_the_field": 12.0, "vibrations_that_give_most": [{"frequency_cm-1": 33, "part_pm_per_V": 0.82, "kinetic_energy": "48% on Au and 42% on Te"}, {"frequency_cm-1": 148, "part_pm_per_V": -0.23, "kinetic_energy": "60% on In and 38% on Te"}, {"frequency_cm-1": 145, "part_pm_per_V": -0.23, "kinetic_energy": "51% on Te and 49% on In"}]}, "of_the_largest_n3r_over_the_permittivity": {"light_polarised": "at θ = 63° from z and φ = 45° from x", "field": "along [111]", "refractive_index": 2.952, "r_pm_per_V": 3.96, "electrons_part_pm_per_V": 3.68, "ions_part_pm_per_V": 0.28, "clamped_permittivity_along_the_field": 9.86, "vibrations_that_give_most": [{"frequency_cm-1": 33, "part_pm_per_V": 0.4, "kinetic_energy": "48% on Au and 42% on Te"}, {"frequency_cm-1": 157, "part_pm_per_V": -0.33, "kinetic_energy": "92% on Te"}]}, "r_pm_per_V": {"r41": 4.26, "r63": 3.12}, "electrons_parts_pm_per_V": {"r41": 3.6, "r63": 3.14}, "ions_parts_pm_per_V": {"r41": 0.66, "r63": -0.02}, "refractive_indices_for_light_polarised": {"across c": 2.995, "along c": 2.799}}, "measured": ["Measured on AuInTe2 (amorphous): refractive index 3.8 (film, at 650 nm).", "Measured on AuInTe2 (chalcopyrite, I-42d): refractive index 3.3 (film, at 650 nm)."], "ground_state": {"method": "r²SCAN+rVV10", "program": "dft", "energy_above_hull_meV_per_atom": 8, "magnetic_order": "none"}, "notes_on_the_results": {"notes": ["The electrons' response keeps r²SCAN's own gap, which is about 1.4 eV on its k-mesh, though a mesh can miss the band edges. The cell is clamped, as above its acoustic resonances, so the part that a piezoelectric strain adds is left out.", "The product n³r is largest for about the same light and field as r."]}, "run_times": {"this_property": ["r²SCAN DFPT Raman tensors and χ⁽²⁾ with their ground state (8 atoms, 4×4×4 k-mesh, 9×9×9 k-mesh for the density and further k-points of its own for the field's response): 5.8 min on 16 vCPUs (AMD EPYC).", "r²SCAN+rVV10 finite-difference Γ-point phonons with their ground state (8 atoms, 75 k-points): 35 s on 16 vCPUs (AMD EPYC).", "r²SCAN DFPT permittivity and Born charges with their ground state (8 atoms, 75 k-points, further k-points of its own for the field's response): 21 s on 16 vCPUs (AMD EPYC).", "Together these used 1.8 vCPU-hours."]}}